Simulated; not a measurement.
{"formula": "K3NaRu2O8", "space_group": "C2/c", "property": "band gap and magnetic moments under pressure", "method": {"name": "r²SCAN, from cells of slightly less and more volume with the shape and atoms relaxed, at 0 K", "program": "dft", "known_error": "In our tests of r²SCAN on nine mostly stiff crystals without moments, the gap's dE/d ln V was on average 1.0 eV from the measured one and its dE/dP 7 meV per GPa, though a soft crystal's error per GPa can be many times that, and those tests say nothing of a magnet's slopes."}, "notes": ["The remaining notes are on the crystal's structure and ground state.", "r²SCAN can choose the wrong magnetic order, or give one to a crystal that really has none."], "caution": "Some of these results are doubtful; see the notes after them.", "structure": {"cell": {"a": 10.244, "b": 5.958, "c": 15.145, "beta": 91.42}, "sites": [["K", "4e", 0, 0.0672, 0.25], ["K", "8f", 0.1706, 0.4705, 0.9188], ["Na", "4a", 0, 0, 0], ["Ru", "8f", 0.1648, 0.4749, 0.6427], ["O", "8f", 0.0677, 0.2336, 0.6234], ["O", "8f", 0.0836, 0.305, 0.0824], ["O", "8f", 0.1818, 0.4316, 0.2521], ["O", "8f", 0.1851, 0.0481, 0.4128]], "relaxed_in": "r²SCAN", "starting_structure": "a calculated one from the Materials Project"}, "values": {"gap_slope_with_pressure_meV_per_GPa": -35.0, "gap_slope_with_log_volume_eV": 1.02, "least_direct_gap_slope_with_log_volume_eV": 0.86, "log_moment_slope_with_log_volume": 0.06, "hydrostatic_bulk_modulus_GPa": 29.2}, "ground_state": {"method": "r²SCAN", "program": "dft", "energy_above_hull_meV_per_atom": 21, "band_gap_eV": 1.26, "magnetic_order": "antiferromagnetic"}, "notes_on_the_results": {"notes": ["With 2% less and more volume (steps of 0.02 in ln V), and the shape and atoms relaxed, in the same magnetic order, the pressure changes by +0.60 and −0.57 GPa, which is a bulk modulus of 29.2 GPa. Each 1% of volume changes a by 0.35%, b by 0.33% and c by 0.32%, and the angles too.", "The r²SCAN gap changes by −24 meV when squeezed and by +17 meV when stretched, so dE/d ln V is 1.02 eV and dE/dP is −35.0 meV per GPa.", "The least direct gap changes by −19 meV when squeezed and by +15 meV when stretched, so its dE/d ln V is 0.86 eV and its dE/dP is −29.3 meV per GPa.", "The integral of the spin density's size, which is 0.30 μB per atom, changes by −0.13% when squeezed and by +0.12% when stretched, so d ln m/d ln V is 0.06.", "A slope of under 1 eV in the volume is within the method's error, so even its sign is unsure.", "The remaining notes are on the crystal's structure and ground state.", "Without a U, the gap in r²SCAN of a compound with moments on an open d shell can be several times too narrow.", "The ground state leaves out spin–orbit coupling, which is strong on Ru, and can change or remove the moments, and with them the order and any gap."]}, "run_times": {"this_property": ["r²SCAN relaxation in a fixed cell, 9 runs (56 atoms, 40 k-points, spin-polarised): from 43 s (3 steps) to 1.7 min (5 steps) on 16 vCPUs (AMD EPYC), summing to 12 min.", "r²SCAN single point with band energies, 3 runs (56 atoms, 40 k-points, bands at 42 k-points, spin-polarised): 76 to 82 s each on 16 vCPUs (AMD EPYC), summing to 4.0 min.", "Together these used 4.2 vCPU-hours."]}}